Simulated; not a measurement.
{"formula": "Sc6IrTe2", "space_group": "P-62m", "property": "magnetic moments under pressure", "method": {"name": "r²SCAN, from cells of slightly less and more volume with the shape and atoms relaxed, at 0 K", "program": "dft", "known_error": "In our tests of r²SCAN on three strongly magnetic metals, the net moment's fall with pressure was within 12% of the measured one in two of them, but three times too small in YFe₂, and in 29 crystals whose d ln m/d ln V was 1 or more, another meta-GGA found no magnetic order in half, and typically differed by a factor of two in the rest."}, "notes": ["The values leave out spin–orbit coupling."], "caution": "Some of these results are doubtful; see the notes after them.", "structure": {"cell": {"a": 7.747, "c": 3.832}, "sites": [["Sc", "3f", 0.3874, 0, 0], ["Sc", "3g", 0.7597, 0, 0.5], ["Ir", "1a", 0, 0, 0], ["Te", "2d", "1/3", "2/3", 0.5]], "relaxed_in": "r²SCAN", "starting_structure": "a calculated one from the Materials Cloud three-dimensional crystals database, as copied in the data set Massive Atomic Diversity"}, "values": {"log_moment_slope_with_log_volume": 3.17, "hydrostatic_bulk_modulus_GPa": 78.4}, "ground_state": {"method": "r²SCAN", "program": "dft", "energy_above_hull_meV_per_atom": 8, "magnetic_order": "ferromagnetic", "kind_of_order_is_decided_in_this_method": false}, "notes_on_the_results": {"notes": ["With 2% less and more volume (steps of 0.02 in ln V), and the shape and atoms relaxed, in the same magnetic order, the pressure changes by +1.64 and −1.49 GPa, which is a bulk modulus of 78.4 GPa. Each 1% of volume changes a by 0.30% and c by 0.39%.", "The integral of the spin density's size, which is 0.10 μB per atom, changes by −6.19% when squeezed and by +6.50% when stretched, so d ln m/d ln V is 3.17. The net moment changes by −0.049 and +0.050 μB per formula unit.", "Its elastic constants didn't settle whether the structure is mechanically stable, and these results are for it with its symmetry kept.", "The remaining notes are on the crystal's structure and ground state.", "The magnetic order is undecided, since the lowest states are too close to rank with confidence. DFT often gives a metal weak moments that the real one lacks, so this one's may not be real."]}, "run_times": {"this_property": ["r²SCAN relaxation in a fixed cell, 5 runs (9 atoms, 637 k-points, spin-polarised): from 42 s (3 steps) to 75 s (2 steps) on 16 vCPUs, summing to 4.8 min."]}}